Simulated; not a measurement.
{"formula": "BaSrMgF6", "space_group": "P-31c", "property": "band gap", "method": {"name": "HSE06, without phonons or spin–orbit coupling, but for the values that name the coupling", "program": "dft"}, "structure": {"cell": {"a": 5.895, "c": 10.508}, "sites": [["Ba", "2b", 0, 0, 0], ["Sr", "2c", "1/3", "2/3", 0.25], ["Mg", "2d", "2/3", "1/3", 0.25], ["F", "12i", 0.0504, 0.3857, 0.6436]], "relaxed_in": "r²SCAN", "starting_structure": "a calculated one from the Alexandria database"}, "values": {"band_gap_eV": 8.52, "gap_type": "direct", "valence_top_at": "Γ", "conduction_bottom_at": "Γ", "least_direct_gap_eV": 8.52, "band_gap_with_spin_orbit_eV": 8.52}, "ground_state": {"method": "r²SCAN", "program": "dft", "energy_above_hull_meV_per_atom": 112, "band_gap_eV": 7.17, "magnetic_order": "none"}, "notes_on_the_results": {"notes": ["Spin–orbit coupling doesn't change the gap in r²SCAN on this structure, and so is taken not to change HSE06's."], "on_the_method": {"known_error": "In our tests on 19 halides to which it gave over 6 eV, HSE06 was 2 eV narrower than the measured gap on average."}}, "run_times": {"this_property": ["HSE06 single point with band energies (18 atoms, 32 k-points, bands at 1 k-point): 18 s on 16 vCPUs (AMD EPYC).", "r²SCAN+SOC single point with band energies (18 atoms, 48 k-points, with a search for the band edges over many further k-points): 11 s on 16 vCPUs (AMD EPYC).", "Together these used 7.7 vCPU-minutes.", "Of these, the runs added for a study of the band edges with spin–orbit coupling (methods run: r²SCAN+SOC) used 2.9 vCPU-minutes.", "A calculation may also rest on runs that weren't added for it."]}}